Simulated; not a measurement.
{"formula": "Cu2ZnSnS4", "space_group": "Pmn2_1", "property": "point defect", "of": {"defect": "Fe on Sn's site"}, "method": {"name": "DD-RSH-CAM supercell at one k-point, with the atoms held where r²SCAN left them after a search in PBEsol, and corrected for its size", "program": "VASP 6.6.1, with our DFT code for the band gap and the permittivities, and pydefect 0.10.1 for the correction", "known_error": "Only four levels of V to Ni in semiconductors were checked, which were 0.5 eV from measured ones on average and up to 1.2."}, "notes": ["Those differ slightly, which adds to the error of any difference between the runs, and can by itself fail a check.", "Charges from +2 to −4 were calculated, in a supercell of 64 atoms whose images lie 11.9 Å apart. There, at one mean-value k-point, away from Γ, VASP relaxed 32 defect structures with PBEsol, and then, with r²SCAN, the best at each charge that the defect held. A relaxation stops, often at its first step in the second functional, once it is predicted to gain under 4 meV more in the first or 8 meV in the second, and that gain is counted. One that runs out of steps may have up to 50 meV left. The size correction (after Kumagai and Oba) uses a static permittivity of 9.9 to 11.2 by axis, from our DFT code's perturbation theory with r²SCAN. That functional gives this crystal a direct gap of only 0.39 eV, so the permittivity is a rough one, from a coarse k-mesh that avoids the points of high symmetry.", "Where Fe has a partly filled d or f shell, its levels are less sure, since its structures and spins are r²SCAN's, and a hybrid too can misplace such a shell.", "Only the nearest neighbours are listed, so longer bonds may be left out.", "The remaining notes are on the crystal's structure and ground state.", "A real form can lie above another if it is made at high pressure or temperature. DFT can also misrank two forms, as r²SCAN puts rutile above anatase, and hcp Co above bcc.", "r²SCAN puts Cu's and Ag's filled d levels too high, so such a compound's gap is typically 0.6 to 1.1 eV too narrow, and can close."], "caution": "Some of these results are doubtful; see the notes after them.", "values": {"host_band_gap_eV": 1.68, "stable_charges": [0, -1], "transition_levels": [{"charges": "0/-1", "above_valence_band_eV": null, "below_conduction_band_eV": null}]}, "structure": {"cell": {"a": 7.607, "b": 6.615, "c": 6.304}, "sites": [["Cu", "4b", 0.2508, 0.1683, 0], ["Zn", "2a", 0, 0.3341, 0.4953], ["Sn", "2a", 0, 0.664, 0.9957], ["S", "2a", 0, 0.3177, 0.867], ["S", "2a", 0, 0.671, 0.383], ["S", "4b", 0.2432, 0.1554, 0.3628]], "relaxed_in": "r²SCAN", "starting_structure": "a calculated one from the Materials Project"}, "ground_state": {"method": "r²SCAN", "program": "our DFT code", "energy_above_hull_meV_per_atom": 10, "magnetic_order": "none"}, "notes_on_the_results": {"notes": ["VASP then ran DD-RSH-CAM on three of the defect's structures and on the perfect cell, with the atoms held. Those are the states that were stable in r²SCAN or might become so, and the hybrid hasn't tested any other charge. The valence-band top is the perfect cell's highest level, moved by r²SCAN's step from its k-point to the true top, and the gap of 1.7 eV is DD-RSH-CAM's by our DFT code. These values leave out spin–orbit coupling, which hardly changes the ground state's gap. DD-RSH-CAM's share of exact exchange falls from 100% at short range to 11% at long range, which is the inverse of the crystal's electronic permittivity, and is half way between at 0.4 Å. In our tests DD-RSH-CAM gives Cu₂O its measured gap, but makes those of CuCl, CuBr and CuI 0.5 to 0.8 eV too wide.", "A carrier is widely spread in the hybrid. In so small a cell its exchange with itself and the size correction then make its level too deep, so that isn't settled. In our tests such acceptors came out 0.15 to 0.35 eV deeper than measured.", "As the Fermi level rises through the gap, the defect's charge goes from 0 to −1. (0/−1) isn't settled, and came out 0.32 eV above the valence-band top and 1.36 eV below the conduction-band bottom. No positive state was found to be stable in the gap.", "Counting from the valence-band top, the study from r²SCAN's energies, in HSE06's gap of 1.2 eV, has (0/−1) at 0.10 eV. That puts (0/−1) 1.12 eV below HSE06's conduction-band bottom.", "At a charge of −1, with five unpaired electrons and 89% of the atoms' spin on one Fe, it has 4 S at 2.31 Å, where Sn had 4 S at 2.44 Å. At a charge of 0, with four unpaired electrons and 83% of the atoms' spin on one Fe, it has 4 S at 2.30 Å, where Sn had 4 S at 2.44 Å.", "At a charge of −2, DD-RSH-CAM leaves a force of 0.9 eV/Å, net of any in the perfect cell, on an atom of a localised state that misses being stable by 0.17 eV, so that state might gain up to some tenths of an eV by relaxing. At a charge of 0 a carrier has a wide orbital, which in so small a cell gains up to 0.19 eV too much by exchange with itself, so it may be bound that much less.", "The remaining notes are on the crystal's structure and ground state.", "Another structure of this formula, a measured one (COD 4328658) in space group I-4, lies 8 meV per atom below the crystal."]}, "run_times": {"this_property": ["Our DFT code, r²SCAN DFPT permittivity and Born charges with their ground state (16 atoms, 120 k-points, further k-points of its own for the field's response): 2.2 min on 16 vCPUs (AMD EPYC).", "Our DFT code, RPA@r²SCAN dielectric matrix at one q-point with its ground state (16 atoms, 2 k-points, 1,323 empty bands, 150 eV screening cutoff): 31 s on 16 vCPUs (AMD EPYC).", "Our DFT code, DD-RSH-CAM single point (16 atoms, 54 k-points): 3.6 min on 16 vCPUs (AMD EPYC).", "Our DFT code, r²SCAN single point (16 atoms, 36 k-points): 27 s on 4 vCPUs (Intel Xeon).", "Our DFT code, HSE06 single point (16 atoms, 54 k-points): 2.9 min on 16 vCPUs (AMD EPYC).", "Our DFT code, r²SCAN single point with band energies (16 atoms, 64 k-points, bands at 4 k-points): 48 s on 4 vCPUs (Intel Xeon).", "Our DFT code, r²SCAN DFPT permittivity and Born charges with their ground state (16 atoms, 36 k-points): 5.3 min on 16 vCPUs (AMD EPYC).", "Our DFT code, r²SCAN DFPT Γ-point phonons with their ground state (16 atoms, 36 k-points): 75 min on 16 vCPUs (AMD EPYC).", "pydefect, finite-size charge corrections, 34 runs: 2 to 4 s each on 4 vCPUs, summing to 84 s.", "Its runs, timed or not, include those on the perfect crystal, and the semilocal search for the defect's structures."]}}